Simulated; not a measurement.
{"formula": "Rb3KTl2F6", "space_group": "C2/m", "property": "relaxed structure and formation energy", "method": {"name": "r²SCAN", "program": "our DFT code", "known_error": "On oxides and halides in our tests, it missed measured formation enthalpies by 0.07 eV per atom and volumes by 1% on average. Its competing phases and elements may have used any of our builds. Put on one zero, their energies agreed within 0.13 meV per atom in nine of ten, but about one magnetic run in fifty ended in another state."}, "notes": ["A learned potential took the relaxation's first steps, and DFT finished it. No distortion of lower symmetry was looked for, except any that an order of spins or orbitals brings, so the crystal may be unstable against one.", "The values with spin–orbit coupling rest on a further run, with no atom moved. All the others leave it out. In our tests on six compounds, our DFT code and VASP differed by 0.01 eV per atom on average in the coupling's effect on the formation energy.", "The hull is built from a list of measured and predicted phases of these elements, in the same method. Most of those were relaxed by a learned potential and then loosely by DFT, which in a few left the potential's cell as it was.", "Without spin–orbit coupling, which lowers free atoms of Tl, Pb, Bi and Po, the cohesive energy is too high.", "A label such as Rb1 counts that element's sites, in the structure's order.", "The formation energy is relative to bcc Rb, bcc K, hcp Tl and F₂ molecules.", "Our list of phases has no other structure of this formula, so none was compared.", "Without spin–orbit coupling, the gap in r²SCAN of a halide of Tl or Pb is typically about 10% too narrow.", "With spin–orbit coupling a gap in r²SCAN is usually too narrow, so it needn't be nearer the real one than the gap without."], "values": {"formation_energy_eV_per_atom": -2.53, "energy_above_hull_meV_per_atom": 20, "cohesive_energy_eV_per_atom": 3.57, "band_gap_eV": 4.25, "gap_is_direct": false, "least_direct_gap_eV": 4.27, "density_g_per_cm3": 5.27, "volume_Å3_per_atom": 21.5, "magnetic_order": "none", "formation_energy_with_spin_orbit_eV_per_atom": -2.5, "band_gap_with_spin_orbit_eV": 4.08, "least_direct_gap_with_spin_orbit_eV": 4.09, "dimensions_of_bonding": 3, "is_polar": false, "nearest_neighbours_Å": {"K–F": 2.71, "Rb–F": 2.78, "Tl–F": 2.78}, "neighbours": {"Rb1": "6 F (4 at 2.78 and 2 at 2.85 Å) [RbF₆ octahedron, angles 87 to 93°]", "Rb2": "6 F (2 at 2.78, 2 at 2.79 and 2 at 2.84 Å) [RbF₆ octahedron]", "K": "6 F (4 at 2.71 and 2 at 2.72 Å) [KF₆ octahedron]", "Tl": "6 F (4 at 2.78 and 2 at 2.79 Å) [TlF₆ octahedron]", "F1": "1 K at 2.72 Å, 2 Tl at 2.78 Å and 3 Rb (2 at 2.79 and 1 at 2.85 Å)", "F2": "1 K at 2.71 Å, 3 Rb (2 at 2.78 and 1 at 2.84 Å) and 2 Tl at 2.78 and 2.79 Å"}, "shortest_distances_of_other_pairs_Å": {"Rb–Rb": 3.91, "Tl–Tl": 3.91, "Rb–Tl": 3.93, "K–Tl": 3.93, "Rb–K": 3.93}, "lowest_mixture_of_other_formulas": [{"formula": "RbF", "space_group": "Fm-3m", "share_of_atoms": 0.5, "formation_energy_eV_per_atom": -2.87, "structure_is_from": "the Materials Project"}, {"formula": "TlF", "space_group": "Pbcm", "share_of_atoms": 0.333, "formation_energy_eV_per_atom": -1.882, "structure_is_from": "the Materials Project"}, {"formula": "KF", "space_group": "Fm-3m", "share_of_atoms": 0.167, "formation_energy_eV_per_atom": -2.929, "structure_is_from": "the Materials Project"}], "energy_above_that_mixture_meV_per_atom": 20}, "structure": {"cell": {"a": 6.811, "b": 11.788, "c": 6.817, "beta": 109.48}, "sites": [["Rb", "2a", 0, 0, 0], ["Rb", "4g", 0, 0.3313, 0], ["K", "2d", 0, 0.5, 0.5], ["Tl", "4h", 0, 0.1659, 0.5], ["F", "4i", 0.2571, 0, 0.7453], ["F", "8j", 0.2434, 0.3377, 0.7437]], "relaxed_in": "r²SCAN", "before_relaxation": {"source": "a calculated one from the Alexandria database", "space_group": "C2/m", "cell": {"a": 6.933, "b": 12.007, "c": 6.94, "beta": 109.45}, "sites": [["Rb", "2a", 0, 0, 0], ["Rb", "4g", 0, 0.3322, 0], ["K", "2d", 0, 0.5, 0.5], ["Tl", "4h", 0, 0.1664, 0.5], ["F", "4i", 0.2561, 0, 0.7452], ["F", "8j", 0.2445, 0.3371, 0.7447]]}}, "notes_on_the_results": {"notes": ["Through its 6 F, Tl shares edges with 3 Tl. That count leaves out Rb and K.", "No moments survive from a start with parallel spins.", "The band gap is indirect, from a point near k = (0.1, 0, −0.26) to the zone-boundary point k = (0, 0, 0.5). At their nearest, the two edges' k-points lie 0.28 Å⁻¹ apart. The least direct gap lies at the zone-boundary point k = (0, 0, 0.5). Here k is in the reciprocal axes of the conventional cell."]}, "run_times": {"relaxation_and_ground_state": ["The learned potential PET-MAD, first guess at the structure, which DFT may not use (12 atoms): 11 s on 4 vCPUs (AMD EPYC).", "Our DFT code, r²SCAN single point, 3 runs (12 atoms): from 8 s (3×3×3 k-mesh) to 36 s (160 k-points) on 4 vCPUs (Intel Xeon), summing to 59 s.", "Our DFT code, r²SCAN relaxation (12 atoms, 36 k-points, 4 steps): 16 s on 4 vCPUs (Intel Xeon).", "Our DFT code, r²SCAN single point with band energies (12 atoms, 32 k-points, bands at 69 k-points): 8 s on 16 vCPUs (Intel Xeon).", "Our DFT code, r²SCAN single point with band energies (12 atoms, 32 k-points, bands at 12 k-points): 13 s on 4 vCPUs (Intel Xeon).", "Our DFT code, r²SCAN+SOC single point with band energies, 2 runs (12 atoms, 3×3×3 k-mesh): 11 s (bands at 11 k-points) and 12 s (with a search for the band edges over many further k-points) on 16 vCPUs (Intel Xeon).", "Together these used 15 vCPU-minutes."]}}